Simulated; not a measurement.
{"formula": "Rb2MgF4", "space_group": "I4/mmm", "property": "lattice thermal conductivity", "of": {"temperature_K": 300}, "method": {"name": "the phonons' Boltzmann equation with three-phonon, four-phonon and isotope scattering, and wave-like tunnelling between branches, on forces from r²SCAN", "program": "The DFT code, phono3py 4.13 and FourPhonon 1.3, with our own scripts for the force constants", "known_error": "In our test of r²SCAN near 300 K on 44 crystals that are bonded in three dimensions, it lay typically 13% above single crystals' measured values and 50% above polycrystals', and one in ten was off by a factor of 2."}, "notes": ["The crystal is taken as perfectly ordered, and any mixing of its elements on one kind of site, as in a solid solution, would usually lower the conductivity, and greatly if their masses differ widely.", "The conductivity is a mean over directions, for the perfect lattice as it is at 0 K, whether or not that survives to this temperature.", "The force constants were fitted to the forces in 98 randomly displaced supercells, with Born charges found by perturbation theory with r²SCAN.", "The strongest bonds set the cubic forces' share, which says little of a loosely held atom.", "The carriers' medians are weighted by the heat that each mode carries, and that of the free path needn't be the product of the other two. These medians follow whichever modes still carry the heat, so more scattering can raise them.", "Branches are counted from the lowest at each wavevector.", "The phonons' mesh has 1,690 wavevectors, and a listed mode's share of the heat is that of all its equivalent wavevectors together. The modes nearest Γ also stand for the longer waves that the mesh misses, so their shares, and those of the lowest frequencies, depend on the mesh.", "Tunnelling between branches is in the conductivity, and is left out of the shares of the heat and of the medians.", "An element's sites are numbered in the order in which the structure lists them.", "Wavevectors q are in the reciprocal axes of the conventional cell.", "The remaining notes are on the crystal's structure and ground state.", "The gap of a halide in r²SCAN is typically 25 to 35% too narrow, by our tests."], "values": {"conductivity_W_per_m_K": 3.4, "conductivity_by_axis_W_per_m_K": {"a": 4.0, "b": 4.0, "c": 2.2}, "isotopically_pure_conductivity_W_per_m_K": 3.4, "conductivity_in_100_nm_grains_W_per_m_K": 2.5, "conductivity_by_axis_within_one_100_nm_grain_W_per_m_K": {"a": 3.1, "b": 3.1, "c": 1.2}, "frequency_below_which_heat_is_carried_in_100_nm_grains_cm-1": {"50%": 67, "90%": 305}, "percent_of_heat_by_the_lowest_three_branches_in_100_nm_grains": 63, "lattice_thermal_diffusivity_mm2_per_s": 1.5, "isochoric_heat_capacity_MJ_per_m3_K": 2.29, "heat_carriers": {"median_free_path_nm": 21, "median_speed_km_per_s": 2.3, "median_lifetime_ps": 7.8, "percent_of_heat_capacity_that_carries_half_the_heat": 0.98}, "frequency_below_which_heat_is_carried_cm-1": {"50%": 46, "90%": 286}, "percent_of_heat_by_frequency_cm-1": {"0 to 50": 54, "50 to 100": 23, "100 to 150": 3, "150 to 200": 4, "200 to 250": 3, "250 to 300": 5, "300 to 350": 4, "over 350": 4}, "percent_of_heat_by_branch": {"1": 32, "2": 23, "3": 19, "4": 1, "5": 3, "6": 1, "7 to 21": 21}, "modes_that_carry_the_most_heat": [{"branch": 3, "at": "q = (1/13, 0, 1/5)", "equivalent_wavevectors": 8, "frequency_cm-1": 33, "speed_km_per_s": 4.2, "lifetime_ps": 28, "percent_of_heat": 4.3}, {"branch": 1, "at": "q = (1/13, 0, 0)", "equivalent_wavevectors": 4, "frequency_cm-1": 12, "speed_km_per_s": 2.0, "lifetime_ps": 170, "percent_of_heat": 4.0}, {"branch": 3, "at": "q = (1/13, 0, 0)", "equivalent_wavevectors": 4, "frequency_cm-1": 30, "speed_km_per_s": 4.5, "lifetime_ps": 29, "percent_of_heat": 3.3}, {"branch": 1, "at": "q = (0, 0, 1/5)", "equivalent_wavevectors": 2, "frequency_cm-1": 9, "speed_km_per_s": 1.8, "lifetime_ps": 520, "percent_of_heat": 3.1}, {"branch": 2, "at": "q = (0, 0, 1/5)", "equivalent_wavevectors": 2, "frequency_cm-1": 9, "speed_km_per_s": 1.8, "lifetime_ps": 520, "percent_of_heat": 3.1}, {"branch": 2, "at": "q = (1/13, 0, 1/5)", "equivalent_wavevectors": 8, "frequency_cm-1": 22, "speed_km_per_s": 2.9, "lifetime_ps": 29, "percent_of_heat": 2.1}, {"branch": 2, "at": "q = (1/13, 0, 0)", "equivalent_wavevectors": 4, "frequency_cm-1": 20, "speed_km_per_s": 3.0, "lifetime_ps": 31, "percent_of_heat": 1.6}, {"branch": 1, "at": "q = (1/13, 0, 1/5)", "equivalent_wavevectors": 8, "frequency_cm-1": 21, "speed_km_per_s": 2.8, "lifetime_ps": 22, "percent_of_heat": 1.4}], "heat_capacity_weighted_anharmonic_linewidth_percent_of_frequency": 3.4, "cubic_forces_at_classical_thermal_displacements_percent_of_harmonic": 21, "four_phonon_percent_of_heat_carrying_phonons_scattering": 10, "tunnelling_percent_of_conductivity": 7}, "structure": {"cell": {"a": 4.052, "c": 13.791}, "sites": [["Rb", "4e", 0, 0, 0.3513], ["Mg", "2a", 0, 0, 0], ["F", "4c", 0, 0.5, 0], ["F", "4e", 0, 0, 0.1446]], "relaxed_in": "r²SCAN", "starting_structure": "a calculated one from the Materials Project"}, "ground_state": {"method": "r²SCAN", "program": "dft", "energy_above_hull_meV_per_atom": 0, "magnetic_order": "none"}, "notes_on_the_results": {"notes": ["The conductivity would be 11% higher without four-phonon scattering, and 1% lower in the relaxation-time approximation.", "Our own correction for the longest sound waves, which phono3py's mesh samples poorly, gives 10% of the conductivity.", "The grains' walls are taken to scatter every phonon. The conductivity in grains includes 0.23 W/(m K) of tunnelling, which was calculated again with the walls' scattering added to the modes' widths. The values by axis within one grain include tunnelling.", "Tunnelling isn't calculated again for the mean values without four-phonon scattering and with one isotope of each element, but is held at 0.23 W/(m K).", "By the fitted force constants, the lowest optical mode at Γ is 83 cm⁻¹, moving the atoms mostly perpendicular to c, with 96% of its kinetic energy on Rb; and the lowest mode of the waves that double the cell, at the zone-boundary point q = (0, 0, 1), is 30 cm⁻¹, moving the atoms mostly perpendicular to c, with 61% of its kinetic energy on Rb and 29% on F (15% on F1 and 14% on F2). Under 40 cm⁻¹ the fit can be off by tens of cm⁻¹, and can hide a weak instability. A mode can be low because its atoms are heavy, so these shares needn't show which atom is held most loosely.", "A separate calculation of its harmonic spectrum, by frozen waves, found no imaginary mode at its own wavevectors."]}, "run_times": {"this_property": ["Drawing of randomly displaced supercells: 1 s on 4 vCPUs (Intel Xeon).", "r²SCAN single point, 102 runs: from 5 s (21 atoms, 12 k-points) to 24 s (35 atoms, 12 k-points) on 4 vCPUs (AMD EPYC), summing to 19 min.", "r²SCAN DFPT permittivity and Born charges with their ground state (7 atoms, 72 k-points, further k-points of its own for the field's response): 11 s on 4 vCPUs (AMD EPYC).", "phono3py and FourPhonon, phonon Boltzmann transport with three-phonon scattering and randomly sampled four-phonon processes, after a fit of force constants to given forces (7 atoms, 1,690 three-phonon q-points): 4.1 min on 16 vCPUs (AMD EPYC).", "Together these used 2.4 vCPU-hours."]}}